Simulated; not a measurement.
{"material": "amorphous B₆₇C₁₅N₁₂H₆ at 1.800 g/cm³", "family": "covalent amorphous films", "design": {"base": "B", "second": "C", "second_percent": 15, "third": "H", "third_percent": 6, "fourth": "N", "fourth_percent": 12, "packing": 65}, "nominal_atomic_percent": {"B": 67.0, "C": 15.0, "H": 6.0, "N": 12.0}, "method": "One cell of this glass, which learned potentials quenched from the melt and DFT then relaxed. One cell's values scatter about the glass's. Springs hindered gas molecules from forming while it was hot, and where there is Si they also hinder any O from bonding to C or H. The density is an input. So fast a quench leaves far more dangling bonds than a real film has, and the composition may really crystallise or unmix. VASP then calculated the cells in r²SCAN+rVV10 at one k-point, without spin. A cell counts as relaxed if no force is over 0.15 eV/Å. A learned potential proposes how the ions follow a strain or a field, and directions in which it slides are pinned. That can leave one cell's modulus a fifth too high. The moduli are Voigt's averages, an upper bound. Neighbours are counted within 0.4 Å of the sum of their covalent radii but not across four-membered rings, and their means are over the atoms other than hydrogen. The mean bond length averages each kind of bond's median, and leaves out bonds to hydrogen. The formation energy is from the elements' crystals and molecules, whose runs had their own cutoff and k-meshes, with no correction. The electrons' responses are plain r²SCAN's. The spectrum is of independent electrons on a finer mesh, with the empty bands raised by HSE06's shift. The index is at 633 nm, from ε∞ in a finite field, with that spectrum's dispersion. A defect's absorption can pull a cell's index below √ε∞.", "check_against_measurements": {"summary": "Against measurements on deposited films, at their measured densities, this method's mean error, and its root-mean-square error in a change, were: Young's modulus 15% high and 31% (9 cases, and 4 with no value); index 31% high and 76% (10 cases, and 7 with no value); dielectric constant κ 4% low and 23% (13 cases, and 1 with no value). Over amorphous materials of all sorts, they were 1% high and 2% for 50 bond lengths, and 1% high and 13% for 53 coordination numbers. The index did no better than predicting no change. No formation energy or thermal conductivity was compared.", "properties": {"Young's modulus": {"bar": "missed, with an error in a change of 31%, against a bar of 22% and 143% for predicting no change", "least_change_taken_as_resolved": "37%"}, "dielectric constant κ": {"bar": "missed, with an error in a change of 23%, against a bar of 15% and 40% for predicting no change", "least_change_taken_as_resolved": "27%"}, "mean bond length": {"bar": "missed, with an error in a change of 2.7% among films, against a bar of 2% and 22% for predicting no change", "least_change_taken_as_resolved": "4%"}, "mean coordination number": {"bar": "missed, with an error in a change of 13% (15% among films), against a bar of 10% and 69% for predicting no change", "least_change_taken_as_resolved": "17%"}}, "failed": {"refractive index": "an error in a change of 76%, against a bar of 3.5% and 18% for predicting no change"}}, "atoms_in_the_cell": {"B": 70, "C": 16, "H": 6, "N": 12}, "density_g_per_cm3": 1.8, "youngs_modulus_gpa": 169.591, "mean_coordination": 4.265, "mean_bond_length_angstrom": 1.686, "formation_energy_ev_per_atom": 0.042, "pressure_gpa": -6.391, "bulk_modulus_gpa": 84.991, "shear_modulus_gpa": 72.634, "hse06_gap_between_levels_at_gamma_ev": 0.343, "failures": ["It gave no response to a field. Its gap in r²SCAN is under 0.25 eV, which is too narrow for a finite field."], "structure_from_the_learned_potential": {"cubic_cell_side_angstrom": 10.119, "positions_angstrom": {"B": [[5.538, 7.121, 3.492], [9.762, 5.879, 8.013], [4.488, 6.752, 1.659], [9.229, 4.358, 7.986], [5.766, 5.0, 9.627], [9.539, 1.082, 9.912], [3.406, 5.035, 3.391], [0.333, 2.577, 8.028], [6.81, 8.371, 4.077], [4.014, 4.342, 7.725], [3.191, 6.354, 0.516], [2.828, 4.823, 5.032], [10.051, 7.466, 8.753], [2.544, 7.879, 9.977], [7.997, 8.831, 5.353], [1.974, 3.009, 2.71], [8.299, 8.041, 0.289], [6.204, 6.787, 6.47], [7.633, 7.116, 5.043], [1.238, 8.933, 2.835], [1.05, 4.499, 5.809], [5.334, 7.713, 9.216], [2.956, 5.826, 7.868], [0.582, 1.005, 1.978], [6.96, 4.348, 0.491], [6.499, 7.899, 7.763], [1.341, 2.687, 0.233], [7.108, 0.493, 7.81], [5.494, 9.028, 1.679], [8.022, 0.878, 9.232], [9.175, 9.17, 1.256], [1.201, 5.094, 7.489], [6.486, 1.793, 5.639], [8.836, 6.588, 1.248], [7.745, 2.171, 8.101], [3.663, 6.965, 9.026], [2.369, 4.251, 8.538], [3.281, 3.59, 6.423], [2.215, 3.193, 5.274], [6.104, 2.864, 8.283], [7.927, 8.028, 2.003], [3.967, 8.863, 9.416], [5.439, 8.611, 6.551], [6.48, 0.235, 9.5], [4.219, 10.117, 8.209], [9.099, 4.862, 4.108], [6.913, 8.297, 9.499], [3.749, 5.308, 6.383], [8.292, 3.9, 1.543], [2.134, 6.007, 6.221], [3.209, 7.876, 1.486], [6.327, 9.483, 5.249], [5.475, 1.176, 8.434], [6.732, 2.184, 2.519], [9.017, 5.141, 9.392], [7.096, 9.266, 6.82], [1.552, 3.354, 7.109], [9.956, 7.854, 0.489], [5.641, 0.918, 3.197], [5.606, 7.706, 5.062], [4.197, 0.274, 5.378], [6.805, 2.055, 9.748], [1.987, 0.946, 3.982], [8.844, 3.315, 5.878], [9.959, 8.06, 2.342], [2.634, 4.737, 0.933], [5.415, 5.36, 7.06], [4.882, 6.272, 0.046], [3.556, 9.643, 3.166], [7.937, 7.648, 6.762]], "C": [[5.525, 4.317, 8.251], [1.042, 7.845, 9.666], [4.079, 9.541, 6.742], [6.401, 1.832, 7.194], [7.689, 2.838, 3.647], [8.721, 3.737, 3.024], [8.508, 5.135, 0.652], [5.615, 9.053, 0.074], [5.603, 0.802, 4.795], [7.642, 2.673, 5.013], [6.509, 8.182, 2.57], [8.998, 2.943, 7.439], [9.387, 7.336, 7.369], [4.754, 5.858, 2.924], [8.563, 6.329, 3.986], [7.05, 2.893, 1.113]], "H": [[3.187, 8.913, 6.691], [9.64, 3.132, 2.98], [0.025, 7.572, 6.615], [1.884, 7.113, 5.847], [9.023, 9.365, 5.065], [5.483, 5.077, 2.654]], "N": [[1.942, 2.414, 4.054], [0.446, 2.022, 9.392], [3.11, 0.164, 4.421], [8.841, 6.992, 2.749], [1.029, 0.266, 3.141], [9.765, 4.285, 5.275], [2.635, 8.641, 2.582], [4.768, 10.041, 2.522], [9.736, 0.444, 1.082], [2.153, 3.855, 9.977], [1.295, 2.262, 1.634], [2.67, 4.285, 2.352]]}}, "structure_relaxed_by_dft": {"cubic_cell_side_angstrom": 10.119, "positions_angstrom": {"B": [[5.663, 7.052, 3.501], [9.786, 5.827, 8.069], [4.541, 6.886, 1.621], [9.202, 4.404, 7.652], [5.726, 4.963, 9.705], [9.567, 1.061, 9.88], [3.445, 5.066, 3.366], [0.352, 2.577, 7.991], [6.829, 8.382, 4.062], [4.078, 4.403, 7.667], [3.189, 6.391, 0.524], [2.846, 4.852, 5.022], [9.899, 7.503, 8.913], [2.531, 7.911, 9.966], [8.003, 8.842, 5.351], [1.987, 3.047, 2.68], [8.375, 7.959, 0.198], [6.266, 6.746, 6.483], [7.731, 7.13, 5.038], [1.173, 9.003, 2.875], [1.046, 4.554, 5.781], [5.316, 7.741, 9.262], [2.945, 5.876, 7.861], [0.628, 1.023, 1.934], [6.899, 4.255, 0.521], [6.483, 7.87, 7.768], [1.356, 2.706, 0.202], [7.08, 0.491, 7.794], [5.366, 8.882, 1.684], [8.023, 0.869, 9.232], [9.217, 9.164, 1.282], [1.208, 5.104, 7.469], [6.437, 1.811, 5.659], [8.819, 6.459, 1.336], [7.754, 2.147, 8.106], [3.658, 6.975, 9.027], [2.357, 4.35, 8.564], [3.357, 3.597, 6.372], [2.177, 3.251, 5.265], [6.099, 2.857, 8.32], [7.929, 8.063, 1.91], [3.896, 8.862, 9.348], [5.42, 8.587, 6.56], [6.474, 0.229, 9.53], [4.209, 10.095, 8.19], [9.022, 4.794, 4.05], [6.922, 8.253, 9.493], [3.762, 5.409, 6.37], [8.267, 3.768, 1.521], [2.119, 6.05, 6.211], [3.254, 7.982, 1.534], [6.308, 9.469, 5.242], [5.44, 1.133, 8.446], [6.754, 2.069, 2.546], [9.083, 5.355, 9.451], [7.071, 9.273, 6.808], [1.554, 3.36, 7.045], [10.011, 7.769, 0.586], [5.659, 0.83, 3.23], [5.649, 7.685, 5.074], [4.192, 0.29, 5.391], [6.771, 2.059, 9.775], [1.982, 0.992, 3.984], [8.803, 3.332, 5.864], [9.858, 8.131, 2.468], [2.641, 4.801, 0.918], [5.461, 5.373, 7.103], [4.849, 6.286, 0.026], [3.53, 9.649, 3.221], [7.96, 7.65, 6.807]], "C": [[5.551, 4.324, 8.277], [1.043, 7.764, 9.757], [4.059, 9.535, 6.727], [6.381, 1.835, 7.212], [7.667, 2.772, 3.652], [8.73, 3.659, 3.003], [8.445, 5.067, 0.623], [5.688, 9.075, 0.099], [5.592, 0.79, 4.823], [7.593, 2.694, 5.028], [6.558, 8.077, 2.546], [8.981, 2.948, 7.455], [9.383, 7.365, 7.468], [4.774, 5.904, 2.885], [8.546, 6.273, 3.995], [7.062, 2.789, 1.13]], "H": [[3.156, 8.91, 6.662], [9.64, 3.034, 2.971], [0.065, 7.585, 6.755], [1.868, 7.164, 5.872], [9.03, 9.388, 5.077], [5.407, 5.127, 2.411]], "N": [[1.951, 2.465, 4.041], [0.446, 2.052, 9.36], [3.091, 0.21, 4.447], [8.982, 6.865, 2.775], [1.015, 0.329, 3.14], [9.72, 4.304, 5.269], [2.583, 8.685, 2.59], [4.784, 9.949, 2.589], [9.806, 0.413, 1.027], [2.169, 3.898, 9.944], [1.327, 2.288, 1.597], [2.675, 4.324, 2.333]]}}, "run_times": ["melt and quenches on learned NEPs in LAMMPS, and an anneal on PET-MAD-S 1.6, 6 runs (101 to 108 atoms): 6,320 to 7,206 s each on 4 vCPUs (AMD EPYC).", "r²SCAN+rVV10 relaxation in VASP, 6 runs (101 to 108 atoms): 748 to 2,124 s each on 16 vCPUs (AMD EPYC).", "r²SCAN response to a field in VASP, 2 runs (106 to 108 atoms): 1,026 to 1,919 s each on 16 vCPUs (AMD EPYC).", "r²SCAN response to a field in VASP (again, by damped steps, as the Born charges had missed their sum rule), with no result: 3,273 s on 16 vCPUs (Intel Xeon).", "r²SCAN+rVV10 force constants in VASP, 2 runs (106 to 108 atoms): 653 to 701 s each on 16 vCPUs (AMD EPYC).", "r²SCAN+rVV10 elastic constants in VASP, 6 runs (101 to 108 atoms): 513 to 1,508 s each on 16 vCPUs (AMD EPYC, Intel Xeon).", "HSE06 levels in VASP, 4 runs (101 to 108 atoms): 69 to 366 s each on 16 vCPUs (AMD EPYC).", "r²SCAN optical spectrum in VASP, 4 runs (101 to 108 atoms): 204 to 488 s each on 16 vCPUs (AMD EPYC, Intel Xeon).", "r²SCAN response to a field in VASP, with no result, 2 runs: 32 to 71 s each on 16 vCPUs (AMD EPYC, Intel Xeon).", "r²SCAN response to a field in VASP (again, by damped steps, as the Born charges had missed their sum rule) (108 atoms): 4,146 s on 16 vCPUs (AMD EPYC)."]}